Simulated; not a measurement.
{"formula": "La2Ir3PtAs4", "space_group": "P-4m2", "property": "magnetic ground state among collinear orders", "method": {"name": "r²SCAN", "program": "dft", "known_error": "On metals with no moment on V to Ni or in an f shell in our tests, it told rightly whether a magnet has a net moment or is an antiferromagnet in 4 of 7, gave moments to 7 of 18 that have no magnetic order, and made weak magnets' moments several times too large. Its competing phases and elements may have used any of our builds. Put on one zero, their energies agreed within 0.13 meV per atom in nine of ten, but about one magnetic run in fifty ended in another state."}, "notes": ["The moments are spins alone, and a site's is that within a sphere whose radius is about 0.4 of its atom's shortest bond.", "A label such as Ir1 counts that element's sites, in the structure's order.", "The values with spin–orbit coupling rest on a further run, with no atom moved and the spins started along c. All the others leave it out.", "The magnetic orders were compared without spin–orbit coupling, which is strong on Ir, and can change which is lowest."], "caution": "Some of these results are doubtful; see the notes after them.", "values": {"magnetic_order": "antiferromagnetic", "kind_of_order_is_decided_in_this_method": true, "net_moment_μB_per_formula_unit": 0.0, "site_moments_μB": {"Ir1": [0.4, -0.4]}, "with_spin_orbit": {"sizes_of_spin_moments_μB": {"Ir": {"from": 0.0, "to": 0.24}}}, "without_it_on_the_same_k_points": {"sizes_of_spin_moments_μB": {"Ir": {"from": 0.0, "to": 0.39}}}, "list_of_orders": [{"order": "the ground state's order (spins opposed in all of the Ir1–Ir1 pairs at 4.39 Å and none at 9.87 Å)", "energy_meV_per_magnetic_atom": -9.1}, {"order": "spins opposed in all of the Ir1–Ir1 pairs at 4.39 Å and all at 9.87 Å", "energy_meV_per_magnetic_atom": -4.9}, {"order": "parallel spins (0.2 μB on Pt)", "energy_meV_per_magnetic_atom": 0}, {"order": "spins opposed in none of the Ir1–Ir1 pairs at 4.39 Å and all at 9.87 Å (0.2 μB on Pt)", "energy_meV_per_magnetic_atom": 0.1}]}, "structure": {"cell": {"a": 4.389, "c": 9.867}, "sites": [["La", "2g", 0, 0.5, 0.2542], ["Ir", "1a", 0, 0, 0], ["Ir", "2g", 0, 0.5, 0.6131], ["Pt", "1b", 0.5, 0.5, 0], ["As", "1c", 0.5, 0.5, 0.5], ["As", "1d", 0, 0, 0.5], ["As", "2g", 0, 0.5, 0.8618]], "relaxed_in": "r²SCAN", "starting_structure": "a calculated one from the Alexandria database"}, "ground_state": {"method": "r²SCAN", "program": "dft", "energy_above_hull_meV_per_atom": 60}, "notes_on_the_results": {"notes": ["By their coarse meshes of k-points, the list's energies can be several meV off.", "Spins are opposed in all of the Ir1–Ir1 pairs at 4.39 Å and in none at 6.21 Å. The spins form alternating (110) layers, 3.1 Å apart. DFT often gives a metal weak moments that the real one lacks, so this one's may not be real.", "This is the lowest state found from ten collinear starts. The list's distances and energies, per magnetic atom, are from rougher runs with fewer k-points, on the structure relaxed from parallel spins. With the full k-points, and relaxed only where that promised a gain, this state lies 6.7 meV per magnetic atom below parallel spins. Relaxing this order promised next to no gain, so its structure is the one to which the parallel start relaxed. The list leaves out the state without moments, which lies at +5.5. The atoms that count as magnetic here are 1/3 of the Ir."]}}